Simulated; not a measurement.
{"formula": "Cs2PdClF3", "space_group": "Amm2", "property": "Bader charges", "method": {"name": "r²SCAN, with Bader's analysis of the density", "program": "our DFT code", "known_error": "In our tests on over 100 crystals, our DFT code's and VASP's mean charges of an element differed by 0.01 e in the median, and by about 0.3 e at most, in perchlorates, where our DFT code's match a calculation with all the electrons."}, "notes": ["A Bader charge is not an oxidation state: in a salt it's usually smaller, and in an alloy it also counts how the atoms share the space.", "Our own script averages the atoms' charges, and gives any maximum of the density on a bond between two like atoms of a non-metal or metalloid to those atoms.", "The remaining notes are on the crystal's structure and ground state.", "In our tests on compounds of Rh, Ir, Pd, Pt or Au with oxygen or a halogen, the gap in r²SCAN was typically 30 to 50% narrower than HSE06's, which may itself be too wide."], "structure": {"cell": {"a": 4.106, "b": 10.323, "c": 8.639}, "sites": [["Cs", "4d", 0, 0.2178, 0], ["Pd", "2b", 0.5, 0, 0.2733], ["Cl", "2b", 0.5, 0, 0.5377], ["F", "2b", 0.5, 0, 0.0415], ["F", "4e", 0.5, 0.1912, 0.2667]], "relaxed_in": "r²SCAN", "starting_structure": "a calculated one from the Open Quantum Materials Database"}, "values": {"mean_charges_e": {"Cs": 0.91, "Pd": 0.93, "Cl": -0.58, "F": -0.72}, "mean_basin_volumes_Å3": {"Cs": 35.4, "Pd": 20.7, "Cl": 32.7, "F": 15.7}}, "ground_state": {"method": "r²SCAN", "program": "our DFT code", "energy_above_hull_meV_per_atom": 0, "magnetic_order": "none"}, "notes_on_the_results": {"notes": ["The basins leave out 6% of the cell, where the density is under 0.001 electrons per bohr³."]}, "run_times": {"this_property": ["Our DFT code, r²SCAN single point with Bader charges (7 atoms, 240 k-points): 18 s on 4 vCPUs (Intel Xeon)."]}}